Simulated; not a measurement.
{"formula": "HfAu8Zn2", "space_group": "C2/m", "property": "relaxed structure and formation energy", "method": {"name": "r²SCAN", "program": "our DFT code", "known_error": "On alloys and other crystals with few anions or none in our tests, it missed measured formation enthalpies by 0.05 eV per atom and volumes by 1.5% on average. Its competing phases and elements may have used any of our builds. Put on one zero, their energies agreed within 0.13 meV per atom in nine of ten, but about one magnetic run in fifty ended in another state."}, "notes": ["A learned potential took the relaxation's first steps, and DFT finished it. No distortion of lower symmetry was looked for, except any that an order of spins or orbitals brings, so the crystal may be unstable against one.", "The values with spin–orbit coupling rest on a further run, with no atom moved. All the others leave it out. In our tests on six compounds, our DFT code and VASP differed by 0.01 eV per atom on average in the coupling's effect on the formation energy.", "The hull is built from a list of measured and predicted phases of these elements, in the same method. Most of those were relaxed by a learned potential and then loosely by DFT, which in a few left the potential's cell as it was.", "In our tests the cohesive energies of 22 transition metals missed by 0.4 eV per atom on average, and a compound carries its elements' errors in proportion.", "The states at the Fermi level are averaged over about 0.1 eV.", "A label such as Au1 counts that element's sites, in the structure's order.", "The formation energy is relative to hcp Hf, fcc Au and hcp Zn.", "Our list of phases has no other structure of this formula, so none was compared."], "values": {"formation_energy_eV_per_atom": -0.265, "energy_above_hull_meV_per_atom": 29, "cohesive_energy_eV_per_atom": 3.6, "band_gap_eV": 0.0, "states_at_fermi_level_per_eV_per_atom": 0.28, "unenhanced_sommerfeld_coefficient_mJ_per_K2_per_mol_of_atoms": 0.65, "density_g_per_cm3": 16.65, "volume_Å3_per_atom": 17.09, "magnetic_order": "none", "formation_energy_with_spin_orbit_eV_per_atom": -0.28, "band_gap_with_spin_orbit_eV": 0.0, "states_at_fermi_level_with_spin_orbit_per_eV_per_atom": 0.28, "dimensions_of_bonding": 3, "is_polar": false, "nearest_neighbours_Å": {"Au–Zn": 2.71, "Hf–Au": 2.85}, "neighbours": {"Hf": "12 Au at 2.85 to 3.00 Å [cuboctahedron]", "Au1": "3 Zn (2 at 2.71 and 1 at 2.81 Å), 8 Au at 2.82 to 3.34 Å and 1 Hf at 3.00 Å", "Au2": "3 Zn (2 at 2.82 and 1 at 2.84 Å), 8 Au at 2.85 to 2.94 Å and 1 Hf at 2.85 Å [cuboctahedron]", "Au3": "3 Zn (2 at 2.79 and 1 at 2.95 Å), 7 Au at 2.82 to 3.04 Å and 2 Hf at 2.92 Å [cuboctahedron]", "Au4": "1 Zn at 2.83 Å, 9 Au at 2.85 to 3.04 Å and 2 Hf at 2.90 Å [cuboctahedron]", "Zn": "10 Au at 2.71 to 2.95 Å and 2 Zn at 3.17 Å [cuboctahedron]"}, "lowest_mixture_of_other_formulas": [{"formula": "HfAu4", "space_group": "Pnma", "share_of_atoms": 0.455, "formation_energy_eV_per_atom": -0.433, "structure_is_by_analogy": true}, {"formula": "Au5Zn3", "space_group": "Ibam", "share_of_atoms": 0.364, "formation_energy_eV_per_atom": -0.192, "structure_is_from": "the Materials Project"}, {"formula": "Au3Zn", "space_group": "Cmce", "share_of_atoms": 0.182, "formation_energy_eV_per_atom": -0.149, "structure_is_from": "the Materials Project"}], "energy_above_that_mixture_meV_per_atom": 29}, "structure": {"cell": {"a": 14.609, "b": 4.034, "c": 6.679, "beta": 107.22}, "sites": [["Hf", "2a", 0, 0, 0], ["Au", "4i", 0.1072, 0, 0.4581], ["Au", "4i", 0.1788, 0, 0.9088], ["Au", "4i", 0.3574, 0, 0.8043], ["Au", "4i", 0.4587, 0, 0.2728], ["Zn", "4i", 0.2774, 0, 0.3443]], "relaxed_in": "r²SCAN", "before_relaxation": {"source": "a calculated one from the Alexandria database", "space_group": "C2/m", "cell": {"a": 14.703, "b": 4.12, "c": 6.681, "beta": 107.08}, "sites": [["Hf", "2a", 0, 0, 0], ["Au", "4i", 0.1044, 0, 0.4579], ["Au", "4i", 0.1793, 0, 0.9115], ["Au", "4i", 0.3582, 0, 0.8038], ["Au", "4i", 0.4573, 0, 0.2702], ["Zn", "4i", 0.2769, 0, 0.3485]]}}, "notes_on_the_results": {"notes": ["No lower state came from starting with parallel or opposed spins."]}, "run_times": {"relaxation_and_ground_state": ["The learned potential PET-MAD, first guess at the structure, which DFT may not use (11 atoms): 17 s on 4 vCPUs (AMD EPYC).", "Our DFT code, r²SCAN single point, 5 runs (11 atoms): from 17 s (192 k-points, light settings) to 22 s (240 k-points, light settings) on 4 vCPUs (AMD EPYC), summing to 97 s.", "Our DFT code, r²SCAN single point, 8 runs: from 11 s (11 atoms, 200 k-points, spin-polarised, light settings) to 41 s (22 atoms, 120 k-points, spin-polarised, light settings) on 16 vCPUs (AMD EPYC), summing to 2.9 min.", "Our DFT code, r²SCAN relaxation, 2 runs (11 atoms, 5 steps): 15 s (192 k-points) and 34 s (512 k-points) on 16 vCPUs (AMD EPYC).", "Our DFT code, r²SCAN single point with band energies (11 atoms, 240 k-points, bands at 333 k-points): 17 s on 16 vCPUs (AMD EPYC).", "Our DFT code, r²SCAN single point with density of states (11 atoms, 135 k-points, 1,080-point k-mesh for the density of states): 10 s on 16 vCPUs (AMD EPYC).", "Our DFT code, r²SCAN+SOC single point with density of states (11 atoms, 135 k-points, 1,080-point k-mesh for the density of states): 59 s on 16 vCPUs (AMD EPYC).", "Together these used 90 vCPU-minutes."]}}